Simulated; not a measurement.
{"formula": "NbCoSn", "space_group": "F-43m", "property": "infrared spectrum", "method": {"name": "r²SCAN, from the harmonic vibrations at Γ and the Born charges", "program": "our DFT code", "known_error": "In our tests of r²SCAN on 200 measured infrared and Raman lines of 41 crystals, half of the frequencies were within 1.6% and nine in ten within 7%, soft ones worst, but no intensity was compared with a measurement."}, "notes": ["By symmetry, the optical modes are 2T2, seen in both Raman and infrared spectra.", "The lines are at their harmonic, transverse frequencies. Stability away from Γ wasn't calculated. Intensities are areas, averaged over directions and for a mole of the formula as it's written. A relative one has the largest as 100. Only the main shares of the kinetic energy are given.", "The values leave out spin–orbit coupling.", "The remaining notes are on the crystal's structure and ground state.", "In an intermetallic compound, boride, carbide or silicide of a transition metal, the gap in r²SCAN can be too wide as well as too narrow."], "caution": "The crystal's structure or ground state is in some doubt; see the notes after the results.", "values": {"infrared_active_lines": 2, "strongest_line_cm-1": 254, "its_intensity_km_per_mol": 2306, "total_intensity_km_per_mol": 2408, "highest_polar_longitudinal_frequency_cm-1": 316, "lines": [{"frequency_cm-1": 210, "symmetry": "T2", "relative_intensity": 4, "raman_active": true, "kinetic_energy": "Nb 54%, Sn 46%"}, {"frequency_cm-1": 254, "symmetry": "T2", "relative_intensity": 100, "raman_active": true, "kinetic_energy": "Co 78%"}]}, "structure": {"cell": {"a": 5.93}, "sites": [["Nb", "4a", 0, 0, 0], ["Co", "4c", 0.25, 0.25, 0.25], ["Sn", "4b", 0.5, 0.5, 0.5]], "relaxed_in": "r²SCAN", "starting_structure": "a calculated one from the Materials Project"}, "ground_state": {"method": "r²SCAN", "program": "our DFT code", "energy_above_hull_meV_per_atom": 0, "magnetic_order": "none"}, "repeats": [{"of": "the infrared spectrum", "report": ["The force constants were calculated again, by displacements in VASP with r²SCAN, on the first calculation's structure, with no atom relaxed again. The highest mode lies at 255 cm⁻¹. The line at 254 cm⁻¹ moves to 255. The strengths rest on Born charges from finite fields in VASP with r²SCAN. The strongest line, at 255 cm⁻¹ and of symmetry T2, has 2297 km/mol for each formula unit. All the infrared modes together have 2408, or 46.20 km/mol for each Å³. The strongest has 95% of the whole spectrum's strength."]}], "notes_on_the_results": {"notes": ["The Born charges, as means over directions and each element's atoms, are 4.29 for Nb, −5.96 for Co and 1.67 for Sn. A flat surface's strongest phonon polariton, at which the permittivity is −1, lies at 313 cm⁻¹.", "The remaining notes are on the crystal's structure and ground state.", "Learned potentials relaxed some other structures of this formula and put them higher, and DFT didn't calculate them, so one may still be lower."]}, "run_times": {"this_property": ["Our DFT code, r²SCAN DFPT Γ-point phonons, permittivity and Born charges with their ground state (3 atoms, 7×7×7 k-mesh, further k-points of its own for the field's response): 35 s on 4 vCPUs (Intel Xeon Platinum 8259CL)."]}}